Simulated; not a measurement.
{"series": "A radical breaks one of a surface atom's bonds (the etchant: H; the surface: Ge(100)-(2×1), with one F on each dimer atom; the site: 1; the atom's end groups at first: F; the atom that the radical attacks: the reacting one; the kind of bond: one to the solid; the earlier steps' gas: F₂)", "what_changes": "the number of earlier steps on that atom, and where an atom has unlike bonds the one that breaks", "about": "These values are gathered from the members' own records, and the series may have further members that aren't given here. A pair of members is compared in the methods that have both. The methods disagree on it if two put it in opposite orders, each by more than any stated margin, and it's otherwise too close to tell if one is within that margin. Signs are counted likewise. A percentage is null where the mean size is within the margin. Agreement between methods doesn't show that they're right.", "quantities": [{"quantity": "the largest rise on the whole way from the reactants to the products, any desorption included, in eV", "methods_and_checks": [{"for": ["0, (*Ge)₂(*GeF)GeF, bond to *Ge (a back bond)"], "about": "Plane-wave PAW DFT on slabs in VASP 6.6.1, with no zero-point terms. A learned potential proposed the structures, r²SCAN+rVV10 converged them, and any other method is a single point on those. For five abstractions of H from silanes and germane by H or Br atoms in the gas, whose measured activation energies are 0.03 to 0.22 eV, r²SCAN+rVV10 and HSE06-D3(BJ) gave no barrier, and CCSD(T) on r²SCAN+rVV10's paths was 67% too low, so all missed our mark. The highest step of one atom's removal didn't predict the measured activation energies of eight whole etches of Si and SiO₂, and missed our mark. Three of those, all by halogens or their atoms, had a stage for which no path to a stable product was found, and the other five were off by 0.8 eV on average (about 80%). These checks, and any counts of repeated searches, are from calculations in our DFT code, another code. The quickest 26 of 28 steps that were searched afresh in both codes had the same sort of outcome, though in one a search found only a part of the path. Their r²SCAN+rVV10 barriers and other energies differed by a mean 0.018 eV (under 2%), and by at most 0.05 eV but for two reaction energies (0.13 and 0.28 eV), whose searches probably found different products. The other 2 weren't compared. RPBE has no dispersion term, so can put a state that dispersion binds, as it does a large adsorbed molecule, far too high. The methods' agreement is therefore also counted without it."}, {"for": ["0, (*Ge)₂(*GeF)GeF, bond to *GeF (a dimer bond)", "1, (*Ge)₂GeF₂, bond to *Ge (a back bond)"], "about": "Plane-wave PAW DFT on slabs in VASP 6.6.1, with no zero-point terms. A learned potential proposed the structures, r²SCAN+rVV10 converged them, and any other method is a single point on those. For five abstractions of H from silanes and germane by H or Br atoms in the gas, whose measured activation energies are 0.03 to 0.22 eV, r²SCAN+rVV10 and HSE06-D3(BJ) gave no barrier, and CCSD(T) on r²SCAN+rVV10's paths was 67% too low, so all missed our mark. The highest step of one atom's removal didn't predict the measured activation energies of eight whole etches of Si and SiO₂, and missed our mark. Three of those, all by halogens or their atoms, had a stage for which no path to a stable product was found, and the other five were off by 0.8 eV on average (about 80%). These checks, and any counts of repeated searches, are from calculations in our DFT code, another code. The quickest 26 of 28 steps that were searched afresh in both codes had the same sort of outcome, though in one a search found only a part of the path. Their r²SCAN+rVV10 barriers and other energies differed by a mean 0.018 eV (under 2%), and by at most 0.05 eV but for two reaction energies (0.13 and 0.28 eV), whose searches probably found different products. The other 2 weren't compared. RPBE has no dispersion term, so can put a state that dispersion binds, as it does a large adsorbed molecule, far too high. The methods' agreement is therefore also counted without it. A value “on a cluster” is a hybrid's on the slab, corrected to the named method on a cluster that is cut from it, and so isn't independent of that hybrid's."}], "members": [{"member": "0, (*Ge)₂(*GeF)GeF, bond to *Ge (a back bond)", "note": "No saddle was found. Its own record lists a doubt. Its path was found by leading the etchant in along one line, and a free one may react elsewhere first.", "r²SCAN+rVV10": 0.0}, {"member": "0, (*Ge)₂(*GeF)GeF, bond to *GeF (a dimer bond)", "note": "No saddle was found. Its own record lists a doubt. Its path was found by leading the etchant in along one line, and a free one may react elsewhere first.", "r²SCAN+rVV10": 0.0}, {"member": "1, (*Ge)₂GeF₂, bond to *Ge (a back bond)", "note": "No saddle was found. Its own record lists a doubt. Its path was found by leading the etchant in along one line, and a free one may react elsewhere first.", "r²SCAN+rVV10": 0.0}]}, {"quantity": "the reaction energy, in eV", "methods_and_checks": [{"for": ["0, (*Ge)₂(*GeF)GeF, bond to *Ge (a back bond)"], "about": "Plane-wave PAW DFT on slabs in VASP 6.6.1, with no zero-point terms. A learned potential proposed the structures, r²SCAN+rVV10 converged them, and any other method is a single point on those. For five abstractions of H from silanes and germane by H or Br atoms in the gas, whose measured activation energies are 0.03 to 0.22 eV, r²SCAN+rVV10 and HSE06-D3(BJ) gave no barrier, and CCSD(T) on r²SCAN+rVV10's paths was 67% too low, so all missed our mark. The highest step of one atom's removal didn't predict the measured activation energies of eight whole etches of Si and SiO₂, and missed our mark. Three of those, all by halogens or their atoms, had a stage for which no path to a stable product was found, and the other five were off by 0.8 eV on average (about 80%). These checks, and any counts of repeated searches, are from calculations in our DFT code, another code. The quickest 26 of 28 steps that were searched afresh in both codes had the same sort of outcome, though in one a search found only a part of the path. Their r²SCAN+rVV10 barriers and other energies differed by a mean 0.018 eV (under 2%), and by at most 0.05 eV but for two reaction energies (0.13 and 0.28 eV), whose searches probably found different products. The other 2 weren't compared. RPBE has no dispersion term, so can put a state that dispersion binds, as it does a large adsorbed molecule, far too high. The methods' agreement is therefore also counted without it."}, {"for": ["0, (*Ge)₂(*GeF)GeF, bond to *GeF (a dimer bond)", "1, (*Ge)₂GeF₂, bond to *Ge (a back bond)"], "about": "Plane-wave PAW DFT on slabs in VASP 6.6.1, with no zero-point terms. A learned potential proposed the structures, r²SCAN+rVV10 converged them, and any other method is a single point on those. For five abstractions of H from silanes and germane by H or Br atoms in the gas, whose measured activation energies are 0.03 to 0.22 eV, r²SCAN+rVV10 and HSE06-D3(BJ) gave no barrier, and CCSD(T) on r²SCAN+rVV10's paths was 67% too low, so all missed our mark. The highest step of one atom's removal didn't predict the measured activation energies of eight whole etches of Si and SiO₂, and missed our mark. Three of those, all by halogens or their atoms, had a stage for which no path to a stable product was found, and the other five were off by 0.8 eV on average (about 80%). These checks, and any counts of repeated searches, are from calculations in our DFT code, another code. The quickest 26 of 28 steps that were searched afresh in both codes had the same sort of outcome, though in one a search found only a part of the path. Their r²SCAN+rVV10 barriers and other energies differed by a mean 0.018 eV (under 2%), and by at most 0.05 eV but for two reaction energies (0.13 and 0.28 eV), whose searches probably found different products. The other 2 weren't compared. RPBE has no dispersion term, so can put a state that dispersion binds, as it does a large adsorbed molecule, far too high. The methods' agreement is therefore also counted without it. A value “on a cluster” is a hybrid's on the slab, corrected to the named method on a cluster that is cut from it, and so isn't independent of that hybrid's."}], "members": [{"member": "0, (*Ge)₂(*GeF)GeF, bond to *Ge (a back bond)", "note": "Its own record lists a doubt.", "r²SCAN+rVV10": -1.34, "HSE06-D3(BJ)": -1.14, "rev-vdW-DF2": -1.48, "RPBE": -1.17}, {"member": "0, (*Ge)₂(*GeF)GeF, bond to *GeF (a dimer bond)", "note": "Its own record lists a doubt.", "r²SCAN+rVV10": -1.97, "HSE06-D3(BJ)": -1.81, "rev-vdW-DF2": -2.05, "RPBE": -1.57, "ωB97M-V on a cluster": -2.0}, {"member": "1, (*Ge)₂GeF₂, bond to *Ge (a back bond)", "note": "Its own record lists a doubt. It's to the lowest product found. The path's own is -1.37 eV in r²SCAN+rVV10.", "r²SCAN+rVV10": -1.44, "HSE06-D3(BJ)": -1.31, "rev-vdW-DF2": -1.58, "RPBE": -1.4}], "agreement": {"margin": 0.03, "all methods but RPBE and ωB97M-V on a cluster": {"on_each_member's_sign": {"agree": 3, "disagree": 0}, "on_each_pair's_order": {"agree": 3, "disagree": 0}}, "all methods": {"on_each_member's_sign": {"agree": 3, "disagree": 0}, "on_each_pair's_order": {"agree": 3, "disagree": 0}}, "HSE06-D3(BJ) against r²SCAN+rVV10": {"on_each_member's_sign": {"agree": 3, "disagree": 0}, "on_each_pair's_order": {"agree": 3, "disagree": 0}, "mean_difference": 0.163, "mean_absolute_difference_as_percent_of_the_mean_size": 10.3, "mean_absolute_difference_in_changes_between_members_as_percent_of_their_mean_size": 11.1}, "rev-vdW-DF2 against r²SCAN+rVV10": {"on_each_member's_sign": {"agree": 3, "disagree": 0}, "on_each_pair's_order": {"agree": 3, "disagree": 0}, "mean_difference": -0.12, "mean_absolute_difference_as_percent_of_the_mean_size": 7.6, "mean_absolute_difference_in_changes_between_members_as_percent_of_their_mean_size": 9.5}, "RPBE against r²SCAN+rVV10": {"on_each_member's_sign": {"agree": 3, "disagree": 0}, "on_each_pair's_order": {"agree": 3, "disagree": 0}, "mean_difference": 0.203, "mean_absolute_difference_as_percent_of_the_mean_size": 12.8, "mean_absolute_difference_in_changes_between_members_as_percent_of_their_mean_size": 57.1}}}]}